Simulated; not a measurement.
{"formula": "SrMn(CO3)2", "space_group": "R-3", "property": "surface energy and band edges", "of": {"face": "(1 0 -1 4)", "termination": "O, with O at 0.29 Å and SrMnC2O2 at 0.91 Å beneath it as cut"}, "method": {"name": "r²SCAN+U (U = 1.7 eV on Mn) on a slab, with HSE06 for the band edges that are marked so", "program": "dft", "known_error": "Magnets with a gap are untested, and on ten faces of other crystals ionisation energies were on average 0.8 eV too low in r²SCAN and 0.4 eV off in HSE06, and up to 1.7 and 1.1 too low. No slab in those tests had a U."}, "notes": ["The slab was started in the crystal's magnetic order, and no other was tried at the face.", "The band edges are the crystal's own, and leave out the face's states in the gap.", "The moments are sizes, for each element's outermost atoms, however deep those lie. Each is within a sphere whose radius is about 0.4 of its atom's shortest bond, so a change in that bond at the face changes the value by that alone.", "The cut breaks 5.0 Mn–O (2.18 Å) and 5.0 Sr–O (2.54 Å) bonds per nm², for the two new faces together.", "With a U, the d or f electrons at a face may have several states, and no other was sought.", "The slab is bare and stoichiometric. A learned potential (PET-OMat) chose its cut and starting positions, from which r²SCAN+U relaxed it, with its middle held. A reconstruction may have been missed.", "The remaining notes are on the crystal's structure and ground state.", "In our tests on oxides of divalent Mn or Ni, the gap in r²SCAN with a U was mostly too narrow, by up to 1.8 eV.", "r²SCAN+U can choose the wrong magnetic order, or give one to a crystal that really has none."], "caution": "Some of these results are doubtful; see the notes after them.", "values": {"surface_energy_J_per_m2": 0.45, "ionisation_energy_eV": 5.51, "electron_affinity_eV": 1.11, "ionisation_energy_hse06_eV": 6.19, "electron_affinity_hse06_eV": 0.75, "gap_at_face_eV": 4.29, "filled_surface_states_above_valence_top_eV": 0.1, "tensile_surface_stress_averaged_over_directions_N_per_m": 1.4, "outer_atoms_move_out_from_slab_middle_A": {"O": -0.29}, "moment_within_spheres_of_topmost_atoms_μB": {"Mn": 4.22}, "their_moment_within_spheres_in_the_crystal_μB": {"Mn": 4.29}}, "structure": {"cell": {"a": 4.991, "c": 16.884}, "sites": [["Sr", "3a", 0, 0, 0], ["Mn", "3b", 0, 0, 0.5], ["C", "6c", 0, 0, 0.2423], ["O", "18f", 0.0448, 0.2771, 0.2436]], "relaxed_in": "r²SCAN+U (U = 1.7 eV on Mn)", "starting_structure": "a calculated one from the Alexandria database", "slab": {"atoms": 120, "thickness_A": 18.1, "surface_cell": {"a": 9.48, "b": 9.48, "gamma": 116.4}}}, "ground_state": {"method": "r²SCAN+U", "program": "dft", "energy_above_hull_meV_per_atom": 19, "magnetic_order": "antiferromagnetic"}, "notes_on_the_results": {"notes": ["The surface stress isn't converged with thickness: a thinner slab gives 1.2 N/m."]}, "run_times": {"this_property": ["The learned potential PET-OMat, first guess at the structure, which DFT may not use (20 atoms): 14 s on 4 vCPUs (AMD EPYC).", "The learned potential PET-OMat, screening and relaxations of candidate slabs, 4 runs: from 2.4 min (at most 96 atoms, 1 face) to 11 min (at most 200 atoms, 5 faces) on 16 vCPUs (Intel Xeon), summing to 25 min.", "r²SCAN+U relaxation in a fixed cell, 8 runs (spin-polarised, cell with vacuum): from 46 s (40 atoms, 8 k-points, 6 steps) to 4.0 min (120 atoms, 4 k-points, 22 steps) on 16 vCPUs (AMD EPYC), summing to 15 min.", "r²SCAN+U single point, 14 runs (spin-polarised): from 8 s (20 atoms, 72 k-points) to 93 s (100 atoms, 12 k-points, cell with vacuum) on 16 vCPUs (AMD EPYC), summing to 9.4 min.", "r²SCAN+U single point with band energies, 5 runs (spin-polarised): from 8 s (20 atoms, 40 k-points, bands at 1 k-point) to 3.6 min (100 atoms, 12 k-points, bands at 17 k-points, cell with vacuum) on 16 vCPUs (AMD EPYC), summing to 12 min.", "r²SCAN+U single point with band energies (20 atoms, 24 k-points, bands at 1 k-point, spin-polarised): 11 s on 4 vCPUs (AMD EPYC).", "HSE06 single point with band energies (20 atoms, 24 k-points, bands at 3 k-points, spin-polarised): 32 s on 16 vCPUs (AMD EPYC).", "HSE06 single point, 3 runs (spin-polarised, cell with vacuum): from 1.7 min (40 atoms, 6 k-points) to 3.6 min (80 atoms, 4 k-points) on 16 vCPUs (AMD EPYC), summing to 7.6 min.", "Together these used 18 vCPU-hours.", "These runs were for 4 cuts of its faces together."]}}